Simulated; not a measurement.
{"formula": "Sr3CoRu2O9", "space_group": "P-3m1", "property": "relaxed structure and formation energy", "method": {"name": "r²SCAN+U (U = 2.3 eV on Co)", "program": "dft", "known_error": "On oxides and halides with a U in our tests, it missed measured formation enthalpies by 0.03 eV per atom and volumes by 1% on average. Its competing phases and elements may have used any of our builds. Put on one zero, their energies agreed within 0.13 meV per atom in nine of ten, but about one magnetic run in fifty ended in another state."}, "notes": ["A learned potential took the relaxation's first steps, and DFT finished it. No distortion of lower symmetry was looked for, except any that an order of spins or orbitals brings, so the crystal may be unstable against one.", "The hull is built from a list of measured and predicted phases of these elements, in the same method. Most of those were relaxed by a learned potential and then loosely by DFT, which in a few left the potential's cell as it was.", "The energies of the metals with a U, and of O₂, F₂ and Cl₂, each have a shift that is fitted to measured formation enthalpies.", "A label such as Sr1 counts that element's sites, in the structure's order.", "The formation energy is relative to fcc Sr (ferromagnetic in r²SCAN, unlike the real metal; the moments lower that metal by about 8 meV per Sr atom), Co's fitted energy, hcp Ru and O₂'s fitted energy.", "Our list of phases has no other structure of this formula, so none was compared.", "Its gap is called direct or indirect in the zone of the magnetic cell, which is twice as large as the crystal's primitive cell and folds its bands.", "The calculation leaves out spin–orbit coupling, which is strong on Ru, and can change or remove the moments, and with them the order and any gap.", "r²SCAN+U can choose the wrong magnetic order, or give one to a crystal that really has none."], "caution": "Some of these results are doubtful; see the notes after them.", "values": {"formation_energy_eV_per_atom": -2.175, "energy_above_hull_meV_per_atom": 0, "band_gap_eV": 0.94, "gap_is_direct": false, "least_direct_gap_eV": 1.11, "density_g_per_cm3": 6.06, "volume_Å3_per_atom": 12.21, "magnetic_order": "antiferromagnetic", "kind_of_order_is_decided_in_this_method": true, "net_moment_μB_per_formula_unit": 0.0, "dimensions_of_bonding": 3, "is_polar": false, "nearest_neighbours_Å": {"Ru–O": 1.9, "Co–O": 2.03, "Sr–O": 2.76}, "neighbours": {"Sr1": "12 O at 2.78 Å [SrO₁₂ cuboctahedron]", "Sr2": "12 O (3 at 2.76, 6 at 2.78 and 3 at 2.82 Å) [SrO₁₂ cuboctahedron]", "Co": "6 O at 2.03 Å [CoO₆ octahedron]", "Ru": "6 O (3 at 1.90 and 3 at 1.98 Å) [RuO₆ octahedron]", "O1": "2 Ru at 1.98 Å (180° apart) and 4 Sr (2 at 2.78 and 2 at 2.82 Å)", "O2": "1 Ru at 1.90 Å, 1 Co at 2.03 Å (Ru–O–Co 179°) and 4 Sr (1 at 2.76 and 3 at 2.78 Å)"}, "shortest_distances_of_other_pairs_Å": {"Sr–Ru": 3.35, "Sr–Co": 3.4, "Sr–Sr": 3.89, "Co–Ru": 3.93, "Ru–Ru": 3.96}, "lowest_mixture_of_other_formulas": [{"formula": "Sr4Ru2O9", "space_group": "P321", "share_of_atoms": 0.444, "formation_energy_eV_per_atom": -2.408, "structure_is_from": "the Materials Project"}, {"formula": "SrRuO3", "space_group": "Pnma", "share_of_atoms": 0.222, "formation_energy_eV_per_atom": -2.141, "structure_is_from": "the Materials Project"}, {"formula": "Sr5Ru4O15", "space_group": "P-3c1", "share_of_atoms": 0.178, "formation_energy_eV_per_atom": -2.177, "structure_is_by_analogy": true}, {"formula": "Co3O4", "space_group": "Fd-3m", "share_of_atoms": 0.156, "formation_energy_eV_per_atom": -1.309, "structure_is_from": "the Materials Project"}], "energy_above_that_mixture_meV_per_atom": -39}, "structure": {"cell": {"a": 5.566, "c": 6.826}, "sites": [["Sr", "1a", 0, 0, 0], ["Sr", "2d", "1/3", "2/3", 0.3393], ["Co", "1b", 0, 0, 0.5], ["Ru", "2d", "1/3", "2/3", 0.8303], ["O", "3e", 0.5, 0, 0], ["O", "6i", 0.171, 0.829, 0.6729]], "relaxed_in": "r²SCAN+U (U = 2.3 eV on Co)", "before_relaxation": {"source": "a calculated one from the Alexandria database", "space_group": "P-3m1", "cell": {"a": 5.617, "c": 6.865}, "sites": [["Sr", "1a", 0, 0, 0], ["Sr", "2d", "1/3", "2/3", 0.3355], ["Co", "1b", 0, 0, 0.5], ["Ru", "2d", "1/3", "2/3", 0.8262], ["O", "3e", 0.5, 0, 0], ["O", "6i", 0.1684, 0.8316, 0.6678]]}}, "notes_on_the_results": {"notes": ["Through its 12 O, Sr1 shares faces with 6 Sr, 2 Co and 6 Ru, and corners with 12 Sr. Through its 12 O, Sr2 shares faces with 6 Sr, 3 Co and 5 Ru, and corners with 12 Sr. Through its 6 O, Co shares faces with 8 Sr, and corners with 6 Ru. Through its 6 O, Ru shares faces with 8 Sr, and corners with 3 Co and 3 Ru (Ru–O–Ru 180°).", "Occupations of the d shells' natural orbitals, out of 1 for each spin, with U = 2.3 eV on Co: Co, majority 1.00 × 3, 0.97 × 2 and minority 0.95 × 2, 0.13 × 2, 0.07.", "The electrons with a U may settle in several states, and this is the lowest that a search found in this cell. The orbitals with a U have less symmetry than the starting structure, and the atoms were free to follow.", "The crystal has moments on Ru, which has no U, and in our tests on such compounds the gap in r²SCAN+U was typically a third of HSE06's."]}, "run_times": {"relaxation_and_ground_state": ["The learned potential PET-OMat, first guess at the structure, which DFT may not use (15 atoms): 7 s on 4 vCPUs (Intel Xeon).", "r²SCAN+U single point, 2 runs (15 atoms, 4×4×4 k-mesh, spin-polarised): 23 to 50 s each on 4 vCPUs (AMD EPYC).", "r²SCAN+U search for the lowest filling of the orbitals, 3 runs (spin-polarised, light settings): from 20 s (30 atoms, 9 k-points) to 3.8 min (15 atoms, 18 k-points) on 4 vCPUs (AMD EPYC), summing to 6.0 min.", "r²SCAN+U single point, 8 runs: from 12 s (15 atoms, 120 k-points, light settings) to 24 s (15 atoms, 4×4×4 k-mesh, spin-polarised) on 4 vCPUs (AMD EPYC), summing to 2.5 min.", "r²SCAN+U single point, 13 runs (spin-polarised): from 10 s (15 atoms, 120 k-points, light settings) to 54 s (30 atoms, 72 k-points, light settings) on 16 vCPUs (AMD EPYC), summing to 4.4 min.", "r²SCAN+U relaxation, 12 runs: from 19 s (15 atoms, 120 k-points, spin-polarised, 3 steps) to 3.2 min (30 atoms, 64 k-points, spin-polarised, 10 steps) on 16 vCPUs (AMD EPYC), summing to 9.0 min.", "r²SCAN+U single point with band energies, 2 runs (30 atoms, 120 k-points, spin-polarised): 40 s (bands at 38 k-points) and 64 s (bands at 106 k-points) on 16 vCPUs (AMD EPYC).", "Together these used 4.7 vCPU-hours."]}}